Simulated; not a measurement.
{"formula": "Si2(CN2)N2", "space_group": "Aea2", "property": "point defect", "of": {"defect": "interstitial Mo"}, "method": {"name": "r²SCAN supercell at one k-point, searched from several starting structures in PBEsol, corrected for its size, and set against HSE06's band edges, with the energies of the states that are stable or nearly so from a larger supercell of 168 atoms", "program": "VASP 6.6.1, with our DFT code for the band edges and the permittivity, and pydefect 0.10.1 for the correction", "known_error": "Twenty-nine levels of Ti to Cu, nearly all in tetrahedral semiconductors, were 0.2 eV from measured ones on average, but both in gaps of over 3.5 eV were 0.8 too high; formation energies were 0.5 eV off for Schottky and Frenkel pairs, nearly all in halides, and a like calculation of neutral oxygen vacancies was 0.8 eV off; those tests had no larger supercell and no 4d or 5d guest."}, "notes": ["Charges from +6 to −4 were calculated, in a supercell of 84 atoms whose images lie 10.9 Å apart. There, at one mean-value k-point, away from Γ, VASP relaxed 65 defect structures with PBEsol, and then, with r²SCAN, the best at each charge that the defect held. A relaxation stops, often at its first step in the second functional, once it is predicted to gain under 4 meV more in the first or 8 meV in the second, and that gain is counted. One that runs out of steps may have up to 50 meV left. The size correction (after Kumagai and Oba) uses a static permittivity of 4.9 to 8.8 by axis.", "The remaining notes are on the crystal's structure and ground state.", "The gap in r²SCAN is typically 20 to 30% too narrow, by our tests."], "caution": "Some of these results are doubtful; see the notes after them.", "structure": {"cell": {"a": 5.469, "b": 13.925, "c": 4.85}, "sites": [["Si", "8b", 0.0971, 0.2023, 0], ["C", "4a", 0, 0, 0.0489], ["N", "8b", 0.0286, 0.0856, 0.0551], ["N", "8b", 0.1257, 0.2281, 0.6543]], "relaxed_in": "r²SCAN", "starting_structure": "a calculated one from the Materials Project"}, "values": {"host_band_gap_eV": 5.77, "stable_charges": null, "transition_levels": [{"charges": "+3/+2", "above_valence_band_eV": 0.29, "below_conduction_band_eV": 5.48}, {"charges": "+2/+1", "above_valence_band_eV": 1.26, "below_conduction_band_eV": 4.51}, {"charges": "+1/0", "above_valence_band_eV": 2.13, "below_conduction_band_eV": 3.64}, {"charges": "0/-1", "above_valence_band_eV": 3.73, "below_conduction_band_eV": 2.04}, {"charges": "-1/-2", "above_valence_band_eV": null, "below_conduction_band_eV": null}, {"charges": "-2/-3", "above_valence_band_eV": null, "below_conduction_band_eV": null}, {"charges": "-3/-4", "above_valence_band_eV": 5.52, "below_conduction_band_eV": 0.26}], "formation_energy_with_fermi_level_at_valence_band_top_eV": {"+4": 1.22, "+3": 0.8, "+2": 1.09, "+1": 2.36, "0": 4.49, "-1": 8.21, "-2": null, "-3": 18.43, "-4": 23.95}, "formation_energy_with_fermi_level_in_mid_gap_eV": 4.49, "growth_for_these_energies": {"chemical_potentials_from_elements_at_0_K_eV": {"Mo": -1.71}, "in_equilibrium_with": ["the phases into which the crystal would decompose, in its place", "solid Si₃N₄ from the Materials Project", "solid MoSi₂N₄ from our own calculations"]}, "unpaired_electrons": {"+3": 1, "+2": 0, "+1": 1, "0": 0, "-1": 1, "-2": 0, "-3": 1, "-4": 2}, "capture_of_a_carrier": {"charge_before": 1, "captures": "electron", "zero_phonon_line_eV": 3.64, "relaxation_energy_eV": 1.21, "mean_phonon_energy_meV": 65, "huang_rhys_factor": 18.4, "classical_barrier_to_nonradiative_capture_eV": 1.23, "emission_peak_if_radiative_eV": 2.43, "emission_width_at_300_K_eV": 0.72}}, "ground_state": {"method": "r²SCAN", "program": "our DFT code", "energy_above_hull_meV_per_atom": 85, "magnetic_order": "none"}, "notes_on_the_results": {"notes": ["Aligned by the mean electrostatic potential, HSE06's valence-band top lies 0.60 eV below r²SCAN's, and its conduction-band bottom 0.24 eV above r²SCAN's, whose gap is 4.93 eV with the supercell's settings. Unless it is said below, a deep level stays put while those edges move, so its depth changes by that edge's shift.", "With r²SCAN, VASP also relaxed the states that are stable or nearly so in a larger supercell, of 168 atoms whose images lie 13.9 Å apart, and corrected them likewise. That changed their energies by −0.10 eV at +3, −0.10 eV at +2, −0.06 eV at +1, −0.03 eV at 0, −0.04 eV at −1, −0.08 eV at −2, −0.11 eV at −3 and −0.17 eV at −4. The results include those changes, while the structures, the relaxation that follows a capture and any other state's energy are the first cell's. Counting from the valence-band top, the first cell alone gave (+3/+2) at 0.29 eV; (+2/+1) at 1.22 eV; (+1/0) at 2.11 eV; (0/−1) at 3.74 eV; (−1/−3) at 5.14 eV; (−3/−4) at 5.58 eV. Not all of that is settled.", "At a charge of +3, with one unpaired electron and 86% of the atoms' spin on one Mo, it has 5 N at 2.03 to 2.19 Å and 1 C at 2.21 Å. At a charge of +2, it has 5 N at 2.01 to 2.27 Å and 2 C at 2.13 to 2.26 Å. At a charge of +1, with one unpaired electron and 81% of the atoms' spin on one Mo, it has 4 N at 2.01 to 2.40 Å and 2 C at 2.06 to 2.09 Å. At a charge of 0, it has 3 N at 2.04 Å and 3 C at 2.08 to 2.15 Å. At a charge of −1, with one unpaired electron and 78% of the atoms' spin on one Mo, it has 3 C at 2.10 to 2.15 Å, 5 N at 2.15 to 2.41 Å and 1 Si at 2.90 Å.", "At a charge of −2 it or the atoms near it can rearrange, but the best such structure that was found misses being stable by 0.18 eV where it comes nearest: it has 4 C at 2.13 to 2.22 Å, 5 N at 2.24 to 2.38 Å and 2 Si at 2.90 Å, and 2 C atoms have moved 0.8 Å towards it.", "By these energies the crystal can't form from N₂ at 1000 K and 1 bar (−1.03 eV for N), so, of the growths that its competing phases allow, the one that needs the least of that gas is taken, whether or not it is the best. These energies put the crystal 82 meV per atom above its competing phases of other formulas, so it is taken as level with them, which narrows the chemical potentials' range or fixes them. From its element at 0 K, whatever else that would form, it costs 1.71 eV less.", "At a charge of +1 the defect can capture an electron from the conduction-band bottom, which frees 3.64 eV. The atoms then move, by 3.3 amu^½ Å in mass-weighted distance, and give 1.21 eV to phonons, so the emission peaks at 2.43 eV. Of that relaxation, 0.26 eV is the correction for the cell's size, mostly for the ions' polarisation beyond it. The motion and its forces are only those within the cell. By the forces that set off that motion, the phonons' mean energy is 65 meV, and so the Huang–Rhys factor is 18. That makes the band 0.66 eV wide at half its height in the cold, and 0.72 eV at 300 K. The two states' parabolas cross 1.2 eV up, which is the classical barrier to capture without light. Any error in HSE06's gap passes into these energies. Stiff modes rule the phonons' mean energy, so the Huang–Rhys factor is a lower bound. This isn't the light of a transition within Mo's own d or f shells, which wasn't calculated. The electron is taken from its band's edge, though by this method it first traps itself in this crystal, by 1.38 eV, which would lower the zero-phonon line by as much. In our tests in GaN, this method's emission peaks were 0.15 to 0.9 eV too low.", "At a charge of −4 at least one starting structure didn't settle, or rearranged the whole cell, and is left out. Where Mo has a partly filled d or f shell, its levels are less sure, since r²SCAN misplaces such a shell. That near the valence-band top, and at so high a charge, (+3/+2) may not lie in the gap at all, given the error of the correction for the cell's size. That near the conduction-band bottom, and at so high a charge, (−3/−4) may not lie in the gap at all, given the error of the correction for the cell's size.", "The closed shell at a charge of −2 came out unstable beside a stable open one, from whose structure it wasn't started. So a lower form or spin of it may have been missed, and its energy and levels aren't settled.", "These numbers aren't settled, and are only for information. The charges that came out stable are +3, +2, +1, 0, −1, −3 and −4. With the Fermi level at the valence-band top, the formation energy came out at 13.51 eV at a charge of −2. Counted from the valence-band top, the runs put the level (−1/−3) at 5.11 eV.", "With the Fermi level at the valence-band top, the formation energy is 4.95 eV at a charge of +6. By these runs that charge is never stable, and in a larger cell the defect may not keep it.", "No growth is in equilibrium with so unstable a crystal. Its own atoms' chemical potentials are on average 0.08 eV higher than those that are used, and one element's may be many times that, which would shift the formation energies, but not the levels.", "At a charge of +4, where it isn't stable, the last carriers may be the band's own, which only so small a cell holds near the defect. The size correction reaches 5.4 eV in the first supercell, so the energy at a charge of +4, +3, +2, −3 and −4 is less sure. The level (+3/+2) lies inside r²SCAN's own valence band, and would leave the gap if it moved with that edge to HSE06's. By this method, the last hole at a charge of +3 is bound hardly more deeply, if at all, than one that traps itself in the perfect crystal, which gains 0.30 eV with its self-interaction avoided. So it may belong or pass to the host, and that charge may not be stable. By this method, the last electron at a charge of −4 is bound hardly more deeply, if at all, than one that traps itself in the perfect crystal, which gains 1.38 eV with its self-interaction avoided. So it may belong or pass to the host, and that charge may not be stable. Its structure at a charge of −3 and −4 isn't described here, and may differ by bonds that are broken or made. Each charge's spin was chosen at a k-point that splits degenerate levels, and in PBEsol unless another came close there, so a higher one may be the true one. Only its likeliest places were calculated, so a lower one may have been missed. Only the nearest neighbours are listed, so longer bonds may be left out. HSE06 often makes so wide a gap too narrow, by a few tenths of an eV or, in the widest, by over 2 eV, so levels may lie further from one edge or both than is given, and one just inside the true gap may be missed. The edges' error also passes into the formation energies of charged states, and of those with a shallow or localised carrier.", "This defect has no settled list of stable charges in r²SCAN, HSE06 or DD-RSH-CAM, so the functionals aren't compared on those, or on whether it has donor or acceptor levels. Of the levels that can be compared, (+3/+2) differs most: r²SCAN, HSE06 and DD-RSH-CAM put it 5%, 8% and 24% of the way up their gaps, and differ by 19% of the gap. Levels that aren't settled in r²SCAN, HSE06 or DD-RSH-CAM are left out of this comparison, and the functionals may differ more on those. These results aren't independent: each hybrid starts from r²SCAN's structures and spins and tries no other charge, and r²SCAN takes HSE06's band edges.", "Across a series of dopants between the atoms in this crystal, r²SCAN and HSE06 agree on the trend of the levels that both give as values. Among 5 dopants, 22 pairs of those levels have the same charges and lie at least 5% of the gap apart in some functional, and both put 22 of these pairs in the same order. That leaves out any level that one of them doesn't settle, on which they may agree less. DD-RSH-CAM has too few of those levels to be compared."]}, "run_times": {"this_property": ["Our DFT code, r²SCAN single point (14 atoms, 75 k-points): 8 s on 4 vCPUs (AMD EPYC).", "Our DFT code, HSE06 single point with band energies (14 atoms, 36 k-points, bands at 5 k-points): 26 s on 16 vCPUs (AMD EPYC).", "Our DFT code, r²SCAN single point with band energies (14 atoms, 144 k-points, bands at 4 k-points): 12 s on 4 vCPUs (AMD EPYC).", "Our DFT code, r²SCAN DFPT Γ-point phonons, permittivity and Born charges with their ground state (14 atoms, 75 k-points, further k-points of its own for the field's response): 12 s on 16 vCPUs (AMD EPYC).", "pydefect, finite-size charge corrections, 79 runs: 2 to 4 s each on 4 vCPUs, summing to 3.4 min.", "Its runs, timed or not, include those on the perfect crystal, and any on an element, but not those behind its hull of competing phases."]}}